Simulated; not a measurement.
{"formula": "CaAuZn2", "space_group": "Cmcm", "property": "relaxed structure and formation energy", "method": {"name": "r²SCAN", "program": "our DFT code", "known_error": "On alloys and other crystals with few anions or none in our tests, it missed measured formation enthalpies by 0.05 eV per atom and volumes by 1.5% on average. Its competing phases and elements may have used any of our builds. Put on one zero, their energies agreed within 0.13 meV per atom in nine of ten, but about one magnetic run in fifty ended in another state."}, "notes": ["A learned potential took the relaxation's first steps, and DFT finished it. No distortion of lower symmetry was looked for, except any that an order of spins or orbitals brings, so the crystal may be unstable against one.", "The values with spin–orbit coupling rest on a further run, with no atom moved. All the others leave it out. In our tests on six compounds, our DFT code and VASP differed by 0.01 eV per atom on average in the coupling's effect on the formation energy.", "The hull is built from a list of measured and predicted phases of these elements, in the same method. Most of those were relaxed by a learned potential and then loosely by DFT, which in a few left the potential's cell as it was.", "In our tests the cohesive energies of 22 transition metals missed by 0.4 eV per atom on average, and a compound carries its elements' errors in proportion.", "The states at the Fermi level are averaged over about 0.1 eV.", "A label such as Ca1 counts that element's sites, in the structure's order.", "The formation energy is relative to fcc Ca, fcc Au and hcp Zn.", "Our list of phases has no other structure of this formula, so none was compared."], "values": {"formation_energy_eV_per_atom": -0.476, "energy_above_hull_meV_per_atom": 50, "cohesive_energy_eV_per_atom": 2.59, "band_gap_eV": 0.0, "states_at_fermi_level_per_eV_per_atom": 0.47, "unenhanced_sommerfeld_coefficient_mJ_per_K2_per_mol_of_atoms": 1.11, "density_g_per_cm3": 7.56, "volume_Å3_per_atom": 20.21, "magnetic_order": "none", "formation_energy_with_spin_orbit_eV_per_atom": -0.49, "band_gap_with_spin_orbit_eV": 0.0, "states_at_fermi_level_with_spin_orbit_per_eV_per_atom": 0.45, "dimensions_of_bonding": 3, "is_polar": false, "nearest_neighbours_Å": {"Zn–Zn": 2.51, "Au–Zn": 2.59, "Ca–Zn": 3.09, "Ca–Au": 3.11}, "neighbours": {"Ca1": "4 Au at 3.19 Å and 10 Zn (2 at 3.25, 4 at 3.28 and 4 at 3.57 Å)", "Ca2": "9 Zn at 3.09 to 3.41 Å and 4 Au at 3.11 Å", "Au": "5 Zn at 2.59 to 2.77 Å and 4 Ca (2 at 3.11 and 2 at 3.19 Å)", "Zn1": "5 Zn (1 at 2.51 and 4 at 2.87 Å), 2 Au at 2.67 Å and 5 Ca (1 at 3.27 and 4 at 3.57 Å)", "Zn2": "1 Zn at 2.51 Å, 2 Au at 2.60 Å and 6 Ca (2 at 3.14 and 4 at 3.28 Å)", "Zn3": "3 Zn (1 at 2.57 and 2 at 2.87 Å), 3 Au (2 at 2.59 and 1 at 2.77 Å) and 4 Ca (2 at 3.09, 1 at 3.25 and 1 at 3.41 Å)"}, "shortest_distances_of_other_pairs_Å": {"Ca–Ca": 3.94, "Au–Au": 3.99}, "lowest_mixture_of_other_formulas": [{"formula": "CaAuZn", "space_group": "Pnma", "share_of_atoms": 0.515, "formation_energy_eV_per_atom": -0.66, "structure_is_by_analogy": true}, {"formula": "Ca4Zn51", "space_group": "R-3", "share_of_atoms": 0.27, "formation_energy_eV_per_atom": -0.196, "structure_is_from": "the Materials Project"}, {"formula": "Ca3Au4Zn4", "space_group": "Immm", "share_of_atoms": 0.216, "formation_energy_eV_per_atom": -0.619, "structure_is_by_analogy": true}], "energy_above_that_mixture_meV_per_atom": 50}, "structure": {"cell": {"a": 4.26, "b": 16.166, "c": 9.39}, "sites": [["Ca", "4a", 0, 0, 0], ["Ca", "4c", 0, 0.1958, 0.25], ["Au", "8f", 0, 0.3535, 0.5243], ["Zn", "4c", 0, 0.3979, 0.25], ["Zn", "4c", 0, 0.5533, 0.25], ["Zn", "8f", 0, 0.1902, 0.6133]], "relaxed_in": "r²SCAN", "before_relaxation": {"source": "a calculated one from the Alexandria database", "space_group": "Cmcm", "cell": {"a": 4.292, "b": 16.377, "c": 9.531}, "sites": [["Ca", "4a", 0, 0, 0], ["Ca", "4c", 0, 0.1947, 0.25], ["Au", "8f", 0, 0.3545, 0.5259], ["Zn", "4c", 0, 0.3958, 0.25], ["Zn", "4c", 0, 0.5515, 0.25], ["Zn", "8f", 0, 0.1913, 0.6136]]}}, "notes_on_the_results": {"notes": ["No lower state came from starting with parallel spins."]}, "run_times": {"relaxation_and_ground_state": ["The learned potential PET-MAD, first guess at the structure, which DFT may not use (16 atoms): 14 s on 4 vCPUs (AMD EPYC).", "Our DFT code, r²SCAN single point, 2 runs (16 atoms): 27 s (120 k-points, light settings) and 48 s (48 k-points, spin-polarised) on 4 vCPUs (Intel Xeon).", "Our DFT code, r²SCAN single point, 3 runs (16 atoms): from 13 s (120 k-points, spin-polarised, light settings) to 19 s (270 k-points) on 16 vCPUs (Intel Xeon), summing to 50 s.", "Our DFT code, r²SCAN relaxation, 2 runs (16 atoms): 22 s (270 k-points, 4 steps) and 29 s (108 k-points, 5 steps) on 16 vCPUs (Intel Xeon).", "Our DFT code, r²SCAN single point with band energies (16 atoms, 144 k-points, bands at 133 k-points): 24 s on 16 vCPUs (Intel Xeon).", "Our DFT code, r²SCAN single point with density of states (16 atoms, 81 k-points, 648-point k-mesh for the density of states): 19 s on 16 vCPUs (Intel Xeon).", "Our DFT code, r²SCAN+SOC single point with density of states (16 atoms, 81 k-points, 648-point k-mesh for the density of states): 1.8 min on 16 vCPUs (Intel Xeon).", "Together these used 73 vCPU-minutes."]}}